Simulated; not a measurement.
{"formula": "CeIn3", "space_group": "Pm-3m", "property": "a structure, formation energy and energy above competing phases from up to four learned potentials", "method": {"name": "a look by learned potentials, starting from the crystal as relaxed in r²SCAN", "program": "UPET 0.3.1; MACE 0.3.16; ASE 3.30", "run_in": "the learned potential PET-OMATPES", "as_run": ["Learned potentials relaxed the crystal again, with its symmetry kept, so the structure and all values here come from their relaxations and not from DFT's. They give no moments and no gap. This is PET-OMATPES's structure."], "in_general": "Up to four learned potentials, and not DFT, relax the crystal, its elements and its likeliest competing phases: PET-MAD 1.6 and PET-OMATPES, which learned r²SCAN, and PET-OMat and MACE-MPA-0, which learned PBE. The first that suits it gives the values. None has dispersion or tells magnetic orders apart. For nine in ten dense, nonmagnetic crystals, volume was within 1% of r²SCAN's, and energy above competing phases within 25 meV per atom. ASE relaxes each structure, and our own scripts compare their energies. A gas is taken as a solid, with a fixed correction to r²SCAN's gas in the potentials that learned that functional."}, "notes": ["potential | learned from | space group | volume (Å³ per atom) | formation energy (eV per atom) | height above the lowest mixture (meV per atom) | height above the formula's lowest other listed structure (meV per atom)", "PET-MAD is left out, since it didn't learn Ce soundly.", "Fixed settings of the potentials' relaxations of a crystal and its competing phases, unless a run says otherwise: BFGS moves the atoms and the cell together, in steps of up to 0.15 Å, until the forces are under 0.003 eV/Å or ten energies in a row lie within 0.04 meV per atom. It stops after 300 steps, or fewer in a cell of over 20 atoms, and has then settled only if its energy moved by under 2 meV per atom in the last fifth of those steps."], "structure": {"cell": {"a": 4.697}, "sites": [["Ce", "1a", 0, 0, 0], ["In", "3c", 0, 0.5, 0.5]], "relaxed_in": "r²SCAN", "starting_structure": "a measured one from the Crystallography Open Database"}, "values": {"volume_in_a_learned_potential_at_its_own_relaxed_structure_in_Å³_per_atom": 25.96, "formation_energy_in_a_learned_potential_at_its_own_relaxed_structures_in_eV_per_atom": -0.551, "energy_above_competing_phases_in_a_learned_potential_at_its_own_relaxed_structures_in_meV_per_atom": -70}, "notes_on_the_results": {"notes": ["Learned potentials relaxed the crystal again, with its symmetry kept, so the structure and all values here come from their relaxations and not from DFT's. They give no moments and no gap. This is PET-OMATPES's structure.", "Relaxed CeIn₃: space group Pm-3m, 4 atoms in the primitive cell, 25.96 Å³ per atom, 7.75 g/cm³", "{\"group\": \"Pm-3m\", \"cell\": {\"a\": 4.7}, \"sites\": [[\"Ce\", \"1a\", 0, 0, 0], [\"In\", \"3c\", 0, 0.5, 0.5]]}", "Neighbours: Ce has 12 In at 3.32 Å [cuboctahedron]. In has 4 Ce at 3.32 Å and 8 In at 3.32 Å [cuboctahedron].", "PET-OMATPES | r²SCAN | Pm-3m | 25.96 | −0.551 | −70 | −37", "PET-OMat | PBE | Pm-3m | 26.26 | −0.432 | −87 | −38", "MACE-MPA-0 | PBE | Pm-3m | 26.12 | −0.418 | −95 | −32", "Each potential's energies are on its own scale. It relaxed the elements too, and the listed phases that were likeliest to compete: 5 compounds of other formulas and one other structure of this formula. In PET-OMATPES the energy above these competing phases is −70 meV per atom, which is the height above the mixture.", "In each potential, the lowest mixture is 62% CeIn₄ (from Alexandria, space group Imma) and 38% CeIn₂ (structure by analogy, space group P6/mmm), by atoms. In each potential, the formula's lowest other listed structure is CeIn₃ (structure by analogy, space group P6_3/mmc).", "Relaxing the crystal took 2 steps in PET-OMATPES (from PET-OMat's result), 2 steps in PET-OMat and 2 steps in MACE-MPA-0."]}, "run_times": {"this_calculation": ["The learned potentials MACE-MPA-0, PET-OMat and PET-OMATPES, relaxation in each, 10 runs: from 12 s (1 atom) to 38 s (14 atoms) on 4 vCPUs (AMD EPYC), summing to 4.4 min.", "The learned potentials MACE-MPA-0, PET-MAD, PET-OMat and PET-OMATPES, relaxation in each (1 atom): 29 s on 4 vCPUs (AMD EPYC).", "Together these used 19 vCPU-minutes."]}}